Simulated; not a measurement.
{"formula": "BaWN3", "space_group": "C2/m", "property": "relaxed structure and formation energy", "method": {"name": "r²SCAN", "program": "our DFT code", "known_error": "On compounds other than oxides and halides in our tests, it missed measured formation enthalpies by 0.06 eV per atom and volumes by 1.6% on average. Its competing phases and elements may have used any of our builds. Put on one zero, their energies agreed within 0.13 meV per atom in nine of ten, but about one magnetic run in fifty ended in another state."}, "notes": ["A learned potential took the relaxation's first steps, and DFT finished it. No distortion of lower symmetry was looked for, except any that an order of spins or orbitals brings, so the crystal may be unstable against one.", "The values with spin–orbit coupling rest on a further run, with no atom moved. All the others leave it out. In our tests on six compounds, our DFT code and VASP differed by 0.01 eV per atom on average in the coupling's effect on the formation energy.", "The hull is built from a list of measured and predicted phases of these elements, in the same method. Most of those were relaxed by a learned potential and then loosely by DFT, which in a few left the potential's cell as it was.", "In our tests the cohesive energies of 22 transition metals missed by 0.4 eV per atom on average, and a compound carries its elements' errors in proportion.", "A label such as N1 counts that element's sites, in the structure's order.", "The formation energy is relative to bcc Ba, bcc W and N₂ molecules.", "The relaxed crystal is itself among the listed phases, one from the Materials Project.", "The gap in r²SCAN is typically 20 to 30% too narrow, by our tests."], "values": {"formation_energy_eV_per_atom": -0.785, "energy_above_hull_meV_per_atom": 46, "cohesive_energy_eV_per_atom": 5.66, "band_gap_eV": 1.41, "gap_is_direct": false, "least_direct_gap_eV": 1.47, "density_g_per_cm3": 7.14, "volume_Å3_per_atom": 16.88, "magnetic_order": "none", "formation_energy_with_spin_orbit_eV_per_atom": -0.772, "band_gap_with_spin_orbit_eV": 1.39, "least_direct_gap_with_spin_orbit_eV": 1.44, "dimensions_of_bonding": 3, "is_polar": false, "nearest_neighbours_Å": {"N–N": 1.32, "W–N": 1.78, "Ba–N": 2.65}, "neighbours": {"Ba": "8 N (7 at 2.65 to 3.02 and 1 at 3.42 Å) [3 more N at 3.99 to 4.09 Å]", "W": "5 N at 1.78 to 2.06 Å and 2 W at 3.21 Å [WN₅ square pyramid]", "N1": "3 W (1 at 2.02 and 2 at 2.06 Å) and 1 Ba at 2.75 Å", "N2": "1 W at 1.78 Å and 3 Ba (2 at 2.65 and 1 at 3.42 Å)", "N3": "1 N at 1.32 Å, 1 W at 1.90 Å (N–N–W 162°) and 4 Ba (2 at 2.92 and 2 at 3.02 Å)"}, "shortest_distances_of_other_pairs_Å": {"Ba–W": 3.67, "Ba–Ba": 3.89}, "lowest_mixture_of_other_formulas": [{"formula": "Ba2W2N5", "space_group": "C2/m", "share_of_atoms": 0.9, "formation_energy_eV_per_atom": -0.921, "structure_is_from": "Alexandria"}, {"formula": "N2", "space_group": "Pa-3", "share_of_atoms": 0.1, "formation_energy_eV_per_atom": -0.016, "structure_is_from": "the Materials Project"}], "energy_above_that_mixture_meV_per_atom": 46}, "structure": {"cell": {"a": 13.848, "b": 3.894, "c": 6.499, "beta": 105.52}, "sites": [["Ba", "4i", 0.1025, 0, 0.312], ["W", "4i", 0.3396, 0, 0.1194], ["N", "4i", 0.1903, 0, 0.9794], ["N", "4i", 0.3573, 0, 0.4014], ["N", "4i", 0.4656, 0, 0.0536]], "relaxed_in": "r²SCAN", "before_relaxation": {"source": "a calculated one from the Materials Project", "space_group": "C2/m", "cell": {"a": 13.914, "b": 3.934, "c": 6.574, "beta": 105.16}, "sites": [["Ba", "4i", 0.1059, 0, 0.3144], ["W", "4i", 0.3395, 0, 0.1206], ["N", "4i", 0.1906, 0, 0.977], ["N", "4i", 0.3542, 0, 0.4019], ["N", "4i", 0.4665, 0, 0.0552]]}}, "notes_on_the_results": {"notes": ["Through its 8 N, Ba shares faces with 3 Ba, edges with 4 Ba and 3 W, and corners with 4 W. Through its 5 N, W shares edges with 3 Ba and 2 W, and corners with 4 Ba and 2 W (W–N–W 142°).", "Another structure of this formula, one from the Materials Project in space group P2_1/c, lies 9 meV per atom below the crystal. That structure has a formation energy of −0.793 eV per atom and 16.8 Å³ per atom, and is listed with 20 atoms in its primitive cell. On its own mesh of k-points, that structure's gap is 1.8 eV in r²SCAN.", "No moments survive from a start with parallel spins.", "The band gap is indirect, from a point near k = (0.5, 0, −0.2) to a point near k = (0.37, 0, 0.18). The least direct gap lies at a point near k = (0.45, 0, −0.14). Here k is in the reciprocal axes of the conventional cell."]}, "run_times": {"relaxation_and_ground_state": ["The learned potential PET-MAD, first guess at the structure, which DFT may not use (10 atoms): 16 s on 4 vCPUs (AMD EPYC).", "Our DFT code, r²SCAN single point, 3 runs (10 atoms): from 5 s (36 k-points) to 14 s (240 k-points) on 4 vCPUs (AMD EPYC), summing to 27 s.", "Our DFT code, r²SCAN relaxation (10 atoms, 72 k-points, 7 steps): 17 s on 4 vCPUs (AMD EPYC).", "Our DFT code, r²SCAN single point with band energies, 3 runs (10 atoms, 72 k-points): from 10 s (bands at 115 k-points) to 10 s (bands at 11 k-points) on 4 vCPUs (AMD EPYC), summing to 30 s.", "Our DFT code, r²SCAN+SOC single point with band energies (10 atoms, 36 k-points, bands at 13 k-points): 8 s on 16 vCPUs (AMD EPYC).", "Together these used 8.1 vCPU-minutes."]}}